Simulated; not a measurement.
{"formula": "Cs3Tl2NpF9", "space_group": "P-3m1", "property": "orbital make-up of the electronic states", "method": {"name": "r²SCAN+U (U = 1 eV on Np), with Löwdin's projections of the states", "program": "dft", "known_error": "We haven't tested it with a U on an f shell, and without a U another choice of orbitals often changes a share by 10 to 60% of itself, and typically moves a centre by 0.1 eV, or by 0.3 for an early metal's d and 0.7 for a metal's p."}, "notes": ["The DFT code projects the states on free atoms' orbitals, made orthogonal by Löwdin's method, and our own script averages over energy, so counts and shares are approximate.", "A shell's centre is the mean energy of the middle 80% of its filled states, over all its element's atoms, and its marks are the means around their 10% and 90% points. Its count includes its share of the bonds, so a formally empty shell has one too.", "What a shell has below the lowest energy that is counted, as in the 2s bands of N, O and F, is left out, so its count can be short.", "Energies are from the valence-band top, and states are counted down to −12 eV, or −17 for Cs 5p and Tl 6s. A shell may have gaps between its marks, so its centre is a mean and needn't be a level. Weight in a distant band can pull a mark far out, and the centre too.", "The U lowers the filled states of the shell that it acts on and raises the empty ones, so these figures depend on its size.", "In reality the 5f states of Np are much changed by spin–orbit coupling and by correlation, which are left out, so their figures are only a rough guide.", "The shares of the highest filled and the lowest empty state are means over any states that are degenerate with them. Those within 0.3 eV can differ, since a flatter band nearby can outweigh that state.", "The rest of the states lies in shells that aren't named, such as most elements' outer s, or in no orbital, as between the atoms. Most metals' empty p shells aren't projected on, so their neighbours' counts and shares take in part of that weight.", "The empty d shell of Cs isn't projected on, so the other atoms' shares take in part of that weight.", "The d shell of Np is wide enough to take in part of the neighbours' states, so its weight in the filled states can be too high.", "These states are calculated without spin–orbit coupling, which would split Cs 5p and Tl 6p.", "The remaining notes are on the crystal's structure and ground state.", "The ground state's moments on neptunium are the spins alone, without the orbital moments that spin–orbit coupling brings. The real moments on neptunium, and their order, may be quite different, or they may vanish.", "r²SCAN+U can choose the wrong magnetic order, or give one to a crystal that really has none."], "caution": "The crystal's structure or ground state is in some doubt; see the notes after the results.", "structure": {"cell": {"a": 7.04, "c": 8.726}, "sites": [["Cs", "1a", 0, 0, 0], ["Cs", "2d", "1/3", "2/3", 0.2575], ["Tl", "2d", "1/3", "2/3", 0.8252], ["Np", "1b", 0, 0, 0.5], ["F", "3e", 0.5, 0, 0], ["F", "6i", 0.1406, 0.8594, 0.6514]], "relaxed_in": "r²SCAN+U (U = 1 eV on Np)", "starting_structure": "a calculated one from the Alexandria database"}, "values": {"filled_shells": {"Cs 5p": {"electrons_per_atom": 5.9, "centre_eV": -7.74, "lower_mark_eV": -7.9, "upper_mark_eV": -7.5}, "Tl 6s": {"electrons_per_atom": 1.8, "centre_eV": -2.69, "lower_mark_eV": -5.7, "upper_mark_eV": -0.4}, "Tl 6p": {"electrons_per_atom": 0.5, "centre_eV": -3.7, "lower_mark_eV": -7.3, "upper_mark_eV": -0.6}, "Np 6d": {"electrons_per_atom": 1.2, "centre_eV": -5.02, "lower_mark_eV": -6.1, "upper_mark_eV": -4.6}, "Np 5f": {"electrons_per_atom": 3.7, "centre_eV": -1.35, "lower_mark_eV": -4.4, "upper_mark_eV": -0.5}, "F 2p": {"electrons_per_atom": 5.6, "centre_eV": -3.82, "lower_mark_eV": -5.2, "upper_mark_eV": -2.4}}, "shares_within_0.3_eV_of_the_valence_band_top_percent": {"Tl 6s": 47, "F 2p": 41, "Tl 6p": 7, "Np 5f": 2, "the rest": 3}, "shares_within_0.3_eV_of_the_conduction_band_bottom_percent": {"Np 5f": 92, "F 2p": 6, "the rest": 1}, "shares_of_the_highest_filled_state_percent": {"Tl 6s": 47, "F 2p": 43, "Tl 6p": 7, "Np 5f": 2, "the rest": 2}, "shares_of_the_lowest_empty_state_percent": {"Np 5f": 97, "F 2p": 2, "the rest": 1}, "other_spins_edge_below_the_valence_band_top_eV": 0.03, "other_spins_edge_above_the_conduction_band_bottom_eV": 0.24, "top_and_bottom_have_opposite_spins": true}, "ground_state": {"method": "r²SCAN+U", "program": "dft", "energy_above_hull_meV_per_atom": 63, "magnetic_order": "ferromagnetic", "kind_of_order_is_decided_in_this_method": false}, "notes_on_the_results": {"notes": ["The highest energy at which Cs 5p holds most of the states is −7.54 eV, and the next band begins 1.60 eV above that.", "The remaining notes are on the crystal's structure and ground state.", "The magnetic order is undecided, since the lowest states are too close to rank with confidence. The spins lie 7.0 Å or more apart and hardly couple, so they would be paramagnetic at all but the lowest temperatures.", "The electrons with a U may settle in several states, and this is the lowest that a search found in this cell."]}, "run_times": {"this_property": ["r²SCAN+U single point with density of states (15 atoms, 48 k-points, 567-point k-mesh for the density of states, spin-polarised): 36 s on 16 vCPUs (Intel Xeon)."]}}